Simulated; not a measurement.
{"formula": "GaBO3", "space_group": "R-3c", "property": "a U for most anions' p and metals' d shells, and the gap", "method": {"name": "ACBN0, starting from the crystal as relaxed in r²SCAN", "program": "Octopus 16.4; Quantum ESPRESSO 7.5", "run_in": "PBEsol+U by ACBN0", "as_run": ["Octopus calculated a U, less its J, for each shell below, from its own orbitals and occupations by ACBN0, self-consistently in PBEsol, without spin or spin–orbit coupling and with no atom moved."], "by_quantity": ["band gap: PBEsol with ACBN0's U's"], "in_general": "ACBN0 gives most anions' p shells and most metals' filled or filling d shells a U, from their Hartree–Fock energy, self-consistently in PBEsol without spin–orbit coupling. Its orbitals aren't orthogonalised, which can change gaps by 1 eV. A magnet starts from its ground state's order, and its orbitals' states aren't searched. On 67 crystals, four magnetic, our tests missed measured gaps by 0.5 eV on average, and by up to 2.4. Octopus calculates the U's and the bands, and Quantum ESPRESSO checks the gap with the same U's. Our own scripts read the gaps from them."}, "notes": ["Octopus calculated a U, less its J, for each shell below, from its own orbitals and occupations by ACBN0, self-consistently in PBEsol, without spin or spin–orbit coupling and with no atom moved.", "Hubbard U: Ga 3d 18.37 and O 2p 8.72 eV. No other shell gets one. A state counts towards a U by its share on that shell, so the U is smaller, often by half, where the shell's band mixes with another.", "The band edges were sought on the k-mesh, and at the ground state's own edges and nearest valleys."], "structure": {"cell": {"a": 4.572, "c": 14.198}, "sites": [["Ga", "6b", 0, 0, 0], ["B", "6a", 0, 0, 0.25], ["O", "18e", 0.301, 0, 0.25]], "relaxed_in": "r²SCAN", "starting_structure": "a measured one from the Crystallography Open Database"}, "values": {"band_gap_by_ACBN0_in_eV": 7.17, "mean_U_of_the_most_electronegative_anion's_p_shell_by_ACBN0_in_eV": 8.7}, "notes_on_the_results": {"notes": ["Band gap: those U's give 7.17 eV (Quantum ESPRESSO, which checks it, gives 7.19 eV). It is direct. In plain PBEsol, on the same structure, the gap is 4.24 eV."]}, "run_times": {"this_calculation": ["Octopus, PBEsol ACBN0 self-consistent DFT+U ground state with a second run without U (10 atoms, 4×4×4 k-mesh, 28×32×28 real-space grid): 9.8 min on 16 vCPUs (AMD EPYC)."]}}